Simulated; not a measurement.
{"formula": "BaLa2In2Se7", "space_group": "Pbam", "property": "the gap in a hybrid whose exact exchange follows the crystal's screening at every distance", "method": {"name": "a range-separated dielectric-dependent hybrid, starting from the crystal as relaxed in r²SCAN+rVV10", "program": "dft", "run_in": "DD-RSH-CAM with spin–orbit coupling", "in_general": "DD-RSH-CAM (Chen et al., 2018, Phys. Rev. Materials 2, 073803) has full exact exchange at short range, and at long range a share 1/ε∞, by r²SCAN. Elements beyond Ni bring spin–orbit coupling, except beside some lanthanides. Zero-point motion is omitted. On 37 semiconductors without O or Cu, at measured cells, its mean error was 0.16 eV, and plain HSE06's 0.22. Many oxides' gaps are 0.5 to 1 eV too wide. The DFT code gives the permittivity, the screening and the levels. Our own scripts fit the range, and find the band edges, taking levels between the k-mesh's points from a like hybrid of shorter range."}, "structure": {"cell": {"a": 12.138, "b": 12.955, "c": 4.207}, "sites": [["Ba", "2a", 0, 0, 0], ["La", "4g", 0.1184, 0.3566, 0], ["In", "4h", 0.2132, 0.6207, 0.5], ["Se", "2d", 0, 0.5, 0.5], ["Se", "4g", 0.1409, 0.717, 0], ["Se", "4h", 0.08, 0.1939, 0.5], ["Se", "4h", 0.2109, 0.9344, 0.5]], "relaxed_in": "r²SCAN+rVV10", "starting_structure": "a calculated one from the Open Quantum Materials Database"}, "values": {"band_gap_by_DD-RSH-CAM_in_eV": 1.68, "excess_of_the_least_direct_gap_over_the_band_gap_by_DD-RSH-CAM_in_eV": 0, "electronic_permittivity_by_r²SCAN": 7.7, "inverse_range_of_the_screening_in_Å⁻¹": 1.23}, "notes_on_the_results": {"notes": ["The DFT code calculated the crystal as relaxed in r²SCAN+rVV10, with no atom moved, and made its orbitals self-consistent in the dielectric-dependent hybrid DD-RSH-CAM. Here its share of exact exchange falls from 100% at short range to 13.0% at long range, and the rest is PBE's. The share is half way down when two electrons are 0.39 Å apart.", "The share at long range is the inverse of the electronic permittivity, which by perturbation theory in r²SCAN is 7.70, the mean of the principal values 7.69, 7.70 and 7.73.", "The inverse range, μ = 1.23 Å⁻¹, is fitted to the screening, as calculated at 1512 wavevectors in the random-phase approximation on r²SCAN's bands.", "Band gap in DD-RSH-CAM, with spin–orbit coupling: 1.68 eV, direct, at Γ. Without the coupling the band gap is 1.75 eV. The change that the coupling makes was found on a coarser k-mesh."]}, "run_times": {"this_calculation": ["r²SCAN DFPT permittivity and Born charges with their ground state (24 atoms, 40 k-points, 176-point k-mesh for the density and further k-points of its own for the field's response): 6.2 min on 16 vCPUs (AMD EPYC).", "RPA@r²SCAN dielectric matrix at one q-point with its ground state (24 atoms, 2 k-points, 2,760 empty bands, 100 eV screening cutoff): 2.2 min on 16 vCPUs (AMD EPYC).", "DD-RSH-CAM single point (24 atoms, 24 k-points): 3.6 min on 32 vCPUs (AMD EPYC).", "DD-RSH-CAM single point (24 atoms, 6 k-points): 2.1 min on 16 vCPUs (AMD EPYC).", "DD-RSH-CAM's screened stand-in single point with band energies (24 atoms, 24 k-points, bands at 3 k-points): 12 min on 32 vCPUs (AMD EPYC).", "DD-RSH-CAM's screened stand-in single point with band energies (24 atoms, 6 k-points, bands at 5 k-points): 4.4 min on 16 vCPUs (AMD EPYC).", "r²SCAN+SOC single point with band energies (24 atoms, 12 k-points, with a search for the band edges over many further k-points): 64 s on 16 vCPUs (AMD EPYC).", "DD-RSH-CAM+SOC single point (24 atoms, 6 k-points): 49 min on 32 vCPUs (AMD EPYC).", "Together these used 39 vCPU-hours."]}}